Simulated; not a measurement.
{"formula": "CeRuSnH2", "space_group": "P6_3/mmc", "property": "band gap", "method": {"name": "HSE06, without phonons or spin–orbit coupling", "program": "dft", "known_error": "In our tests HSE06 closed several narrow gaps, of up to 0.3 eV, and an optical one of 0.75 eV. A zero can also be false where the real crystal has a lower symmetry."}, "notes": ["The run keeps the crystal's symmetry, so it could miss a gap that needs orbitals or charges to order.", "The remaining notes are on the crystal's structure and ground state.", "r²SCAN leaves the 4f electron of trivalent Ce at the Fermi level, which can make an insulator a metal. A partly filled 4f shell has several states in r²SCAN, and a calculation can end in one that is up to 0.1 eV per atom above the lowest.", "r²SCAN can give a metal moments that are too large, or that the real one lacks, and can choose the wrong order."], "caution": "The crystal's structure or ground state is in some doubt; see the notes after the results.", "values": {"band_gap_eV": 0.0}, "structure": {"cell": {"a": 4.525, "c": 8.637}, "sites": [["Ce", "2a", 0, 0, 0], ["Ru", "2c", "1/3", "2/3", 0.25], ["Sn", "2d", "1/3", "2/3", 0.75], ["H", "4f", "1/3", "2/3", 0.0513]], "relaxed_in": "r²SCAN", "starting_structure": "a calculated one, made by putting other elements into a structure from the Materials Project or the Crystallography Open Database and relaxing it with the learned potential PET-OMat"}, "ground_state": {"method": "r²SCAN", "program": "dft", "energy_above_hull_meV_per_atom": 15, "band_gap_eV": 0.0, "band_gap_with_spin_orbit_eV": 0.0, "magnetic_order": "antiferromagnetic", "kind_of_order_is_decided_in_this_method": false}, "notes_on_the_results": {"notes": ["The remaining notes are on the crystal's structure and ground state.", "The magnetic order is undecided, since the lowest states are too close to rank with confidence.", "In its magnetic order, a distortion strains the crystal by up to 0.5% and shifts atoms by up to 0.02 Å, which is averaged out in the structure that is given."]}, "run_times": {"this_property": ["HSE06 single point with band energies (20 atoms, 54 k-points, bands at 15 k-points, spin-polarised): 43 min on 16 vCPUs (Intel Xeon).", "HSE06 single point with band energies (20 atoms, 54 k-points, bands at 15 k-points, spin-polarised): 12 min on 32 vCPUs (Intel Xeon).", "PBEsol+U single point, 2 runs (20 atoms, 8 k-points, spin-polarised): 24 to 56 s each on 4 vCPUs (Intel Xeon).", "PBEsol+U search for the lowest filling of the orbitals (20 atoms, 8 k-points, spin-polarised, light settings): 1.7 min on 4 vCPUs (Intel Xeon).", "Together these used 18 vCPU-hours."]}}